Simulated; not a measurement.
{"material": "amorphous Zr₀.₈Al₀.₂O₁.₁₆N₀.₅ on GaN", "family": "amorphous insulators on GaN and silicon carbide", "design": {"channel": "GaN", "host": "Zr", "guest": "Al", "share": 0.2, "nitrogen": 0.3}, "what": "one periodic stack of amorphous Zr₀.₈Al₀.₂O₁.₁₆N₀.₅ and GaN(0001), with two interfaces", "formula": "Al8Ga120Zr32H18N142O52", "method": "Quenched from the melt with the learned potential PET-MAD, and partly relaxed in r²SCAN with the channel's inner planes held. The barriers use this stack's line-up, HSE06 edges for the channel, and dielectric-dependent PBE0 edges for the vibrating glass. The channel is two mirrored halves, whose backs are capped with hydrogen and face each other across a gap.", "check_against_measurements": {"summary": "Barriers for holes were compared with 18 photoemission values from three groups, mostly of simple oxides on GaN. A change of insulator within one group's values was 0.63 eV off, against 1.03 eV for predicting no change, but among the metal oxides alone it was hardly better than predicting no change. Barriers for electrons failed the same check (1.6 eV off, no better than no change), and oxynitrides, the interface's own dipole and the other properties are unchecked.", "properties": {"barrier for holes": {"bar": "missed, with an error in a change of 0.63 eV, where 0.5 was allowed and predicting no change gives 1.03", "least_change_taken_as_resolved": "0.65 eV"}}, "failed": {"barrier for electrons": "an error in a change of 1.63 eV, against a bar of 0.50 and 1.60 for predicting no change"}}, "known_limit": "Against 12 measured cases on GaN and SiC, ten of this method's conduction edges were within about 0.8 eV, as often high as low. MgO's was about 3 eV too low, and that of an oxide of Al and Ti 1.5 eV too high. So a change in the barrier for electrons between insulators was no better than predicting none.", "caveats": ["By our own rule, a cell is partly crystallised if its cations' strongest Bragg peak is over half a perfect crystal's. Glassy ones have 0.15 to 0.4 of it, and some lie between.", "The hybrid's gaps of these glasses can miss those of real films by about 2 eV either way. Silica's is 9.9 eV against a measured 8.9 (Afanas'ev and Stesmans, 2000), and MgO's barriers on GaN are 2.3 eV for holes and 0.1 for electrons, against a measured 1.2 and 2.8 (Supardan and colleagues, 2019)."], "against_photoemission": "This very pair wasn't compared. In the check's ZrO₂ on GaN, the insulator's conduction edge over the channel's valence edge is 0.32 eV below one group's measured value, and the barrier for holes is 0.75 eV above one group's measured value. Nitrogen moves the valence edge, and this design may miss by another amount.", "quench_ps": 13.8, "partly_crystallised": false, "strongest_bragg_peak_of_the_cations": 0.423, "barriers_ev": {"electrons": 0.784, "holes": 0.086}, "r2scan_gap_at_one_k_point_ev": 2.035, "largest_force_left_ev_angstrom": 0.079, "structure_from_learned_potential": {"lattice_angstrom": [[9.567, 5.524, 0.0], [-9.567, 5.524, 0.0], [0.0, 0.0, 44.274]], "sites_fractional": [["Ga", 0.0016, 0.5057, 0.632], ["Ga", 0.1675, 0.835, 0.6335], ["Ga", 0.9997, 0.0001, 0.6338], ["Ga", 0.1679, 0.3358, 0.6332], ["Ga", 0.3352, 0.6716, 0.6321], ["Ga", 0.3403, 0.1725, 0.6313], ["Ga", 0.5029, 0.5052, 0.6333], ["Ga", 0.6681, 0.8395, 0.6327], ["Ga", 0.506, 0.0078, 0.6318], ["Ga", 0.6689, 0.3411, 0.6338], ["Ga", 0.8343, 0.672, 0.6379], ["Ga", 0.8358, 0.1719, 0.6337], ["N", 0.1697, 0.671, 0.6182], ["N", 0.3351, 0.0021, 0.619], ["N", 0.1677, 0.1669, 0.6197], ["N", 0.335, 0.5038, 0.6191], ["N", 0.5006, 0.8386, 0.6186], ["N", 0.5013, 0.3401, 0.6178], ["N", 0.6711, 0.6728, 0.6197], ["N", 0.8369, 0.0043, 0.6192], ["N", 0.6705, 0.174, 0.6186], ["N", 0.8355, 0.5079, 0.6198], ["N", 0.0, 0.8343, 0.6202], ["N", 0.0018, 0.3377, 0.6191], ["Ga", 0.1671, 0.6672, 0.5745], ["Ga", 0.3332, 0.9997, 0.5748], ["Ga", 0.1665, 0.1664, 0.5751], ["Ga", 0.3339, 0.5003, 0.575], ["Ga", 0.5001, 0.8339, 0.5745], ["Ga", 0.5006, 0.3347, 0.5744], ["Ga", 0.6682, 0.6674, 0.5756], ["Ga", 0.8341, 0.0007, 0.5751], ["Ga", 0.6675, 0.1681, 0.5749], ["Ga", 0.8334, 0.5016, 0.5756], ["Ga", 0.9991, 0.8326, 0.5757], ["Ga", 1.0, 0.3337, 0.575], ["N", 0.0, 0.5, 0.5606], ["N", 0.1667, 0.8333, 0.5606], ["N", 0.0, 0.0, 0.5606], ["N", 0.1667, 0.3333, 0.5606], ["N", 0.3333, 0.6667, 0.5606], ["N", 0.3333, 0.1667, 0.5606], ["N", 0.5, 0.5, 0.5606], ["N", 0.6667, 0.8333, 0.5606], ["N", 0.5, 0.0, 0.5606], ["N", 0.6667, 0.3333, 0.5606], ["N", 0.8333, 0.6667, 0.5606], ["N", 0.8333, 0.1667, 0.5606], ["Ga", 0.0, 0.5, 0.5164], ["Ga", 0.1667, 0.8333, 0.5164], ["Ga", 0.0, 0.0, 0.5164], ["Ga", 0.1667, 0.3333, 0.5164], ["Ga", 0.3333, 0.6667, 0.5164], ["Ga", 0.3333, 0.1667, 0.5164], ["Ga", 0.5, 0.5, 0.5164], ["Ga", 0.6667, 0.8333, 0.5164], ["Ga", 0.5, 0.0, 0.5164], ["Ga", 0.6667, 0.3333, 0.5164], ["Ga", 0.8333, 0.6667, 0.5164], ["Ga", 0.8333, 0.1667, 0.5164], ["N", 0.1667, 0.6667, 0.5019], ["N", 0.3333, 1.0, 0.5019], ["N", 0.1667, 0.1667, 0.5019], ["N", 0.3333, 0.5, 0.5019], ["N", 0.5, 0.8333, 0.5019], ["N", 0.5, 0.3333, 0.5019], ["N", 0.6667, 0.6667, 0.5019], ["N", 0.8333, 1.0, 0.5019], ["N", 0.6667, 0.1667, 0.5019], ["N", 0.8333, 0.5, 0.5019], ["N", 0.0, 0.8333, 0.5019], ["N", 1.0, 0.3333, 0.5019], ["Ga", 0.1667, 0.6667, 0.4577], ["Ga", 0.3333, 1.0, 0.4577], ["Ga", 0.1667, 0.1667, 0.4577], ["Ga", 0.3333, 0.5, 0.4577], ["Ga", 0.5, 0.8333, 0.4577], ["Ga", 0.5, 0.3333, 0.4577], ["Ga", 0.6667, 0.6667, 0.4577], ["Ga", 0.8333, 1.0, 0.4577], ["Ga", 0.6667, 0.1667, 0.4577], ["Ga", 0.8333, 0.5, 0.4577], ["Ga", 0.0, 0.8333, 0.4577], ["Ga", 1.0, 0.3333, 0.4577], ["N", 0.0, 0.5, 0.4433], ["N", 0.1667, 0.8333, 0.4433], ["N", 0.0, 0.0, 0.4433], ["N", 0.1667, 0.3333, 0.4433], ["N", 0.3333, 0.6667, 0.4433], ["N", 0.3333, 0.1667, 0.4433], ["N", 0.5, 0.5, 0.4433], ["N", 0.6667, 0.8333, 0.4433], ["N", 0.5, 0.0, 0.4433], ["N", 0.6667, 0.3333, 0.4433], ["N", 0.8333, 0.6667, 0.4433], ["N", 0.8333, 0.1667, 0.4433], ["Ga", 0.0, 0.5, 0.3991], ["Ga", 0.1667, 0.8333, 0.3991], ["Ga", 0.0, 0.0, 0.3991], ["Ga", 0.1667, 0.3333, 0.3991], ["Ga", 0.3333, 0.6667, 0.3991], ["Ga", 0.3333, 0.1667, 0.3991], ["Ga", 0.5, 0.5, 0.3991], ["Ga", 0.6667, 0.8333, 0.3991], ["Ga", 0.5, 0.0, 0.3991], ["Ga", 0.6667, 0.3333, 0.3991], ["Ga", 0.8333, 0.6667, 0.3991], ["Ga", 0.8333, 0.1667, 0.3991], ["N", 0.1667, 0.6667, 0.3846], ["N", 0.3333, 1.0, 0.3846], ["N", 0.1667, 0.1667, 0.3846], ["N", 0.3333, 0.5, 0.3846], ["N", 0.5, 0.8333, 0.3846], ["N", 0.5, 0.3333, 0.3846], ["N", 0.6667, 0.6667, 0.3846], ["N", 0.8333, 1.0, 0.3846], ["N", 0.6667, 0.1667, 0.3846], ["N", 0.8333, 0.5, 0.3846], ["N", 0.0, 0.8333, 0.3846], ["N", 1.0, 0.3333, 0.3846], ["H", 0.3333, 1.0, 0.3616], ["H", 0.1667, 0.1667, 0.3616], ["H", 0.3333, 0.5, 0.3616], ["H", 0.5, 0.8333, 0.3616], ["H", 0.6667, 0.6667, 0.3616], ["H", 0.6667, 0.1667, 0.3616], ["H", 0.8333, 0.5, 0.3616], ["H", 0.0, 0.8333, 0.3616], ["H", 1.0, 0.3333, 0.3616], ["Ga", 0.0042, 0.5018, 0.9993], ["Ga", 0.1665, 0.8332, 0.9997], ["Ga", 0.001, 0.0005, 0.0015], ["Ga", 0.1706, 0.3375, 0.0021], ["Ga", 0.336, 0.6709, 0.0009], ["Ga", 0.3332, 0.167, 0.0004], ["Ga", 0.5019, 0.4983, 0.0013], ["Ga", 0.6657, 0.833, 0.9987], ["Ga", 0.5, 0.9999, 0.9991], ["Ga", 0.6707, 0.3354, 0.0011], ["Ga", 0.8328, 0.667, 0.0004], ["Ga", 0.8343, 0.1683, 0.0002], ["N", 0.1675, 0.6682, 0.0143], ["N", 0.3337, 0.0004, 0.0134], ["N", 0.1687, 0.1684, 0.015], ["N", 0.3378, 0.5046, 0.0148], ["N", 0.5015, 0.8362, 0.0146], ["N", 0.5014, 0.3308, 0.0147], ["N", 0.6656, 0.6677, 0.015], ["N", 0.8333, 0.0007, 0.0137], ["N", 0.6658, 0.1659, 0.0143], ["N", 0.8364, 0.5015, 0.0145], ["N", 0.002, 0.8341, 0.0149], ["N", 0.0009, 0.3331, 0.0147], ["Ga", 0.1665, 0.6668, 0.0586], ["Ga", 0.3336, 0.9998, 0.0583], ["Ga", 0.167, 0.1668, 0.0591], ["Ga", 0.3344, 0.5011, 0.059], ["Ga", 0.5007, 0.8339, 0.0585], ["Ga", 0.5003, 0.333, 0.059], ["Ga", 0.6667, 0.6673, 0.0587], ["Ga", 0.8329, 0.9998, 0.0584], ["Ga", 0.6663, 0.1662, 0.0586], ["Ga", 0.8341, 0.5005, 0.0586], ["Ga", 0.0004, 0.8331, 0.0588], ["Ga", 0.9996, 0.3333, 0.0588], ["N", 0.0, 0.5, 0.0731], ["N", 0.1667, 0.8333, 0.0731], ["N", 0.0, 0.0, 0.0731], ["N", 0.1667, 0.3333, 0.0731], ["N", 0.3333, 0.6667, 0.0731], ["N", 0.3333, 0.1667, 0.0731], ["N", 0.5, 0.5, 0.0731], ["N", 0.6667, 0.8333, 0.0731], ["N", 0.5, 0.0, 0.0731], ["N", 0.6667, 0.3333, 0.0731], ["N", 0.8333, 0.6667, 0.0731], ["N", 0.8333, 0.1667, 0.0731], ["Ga", 0.0, 0.5, 0.1173], ["Ga", 0.1667, 0.8333, 0.1173], ["Ga", 0.0, 0.0, 0.1173], ["Ga", 0.1667, 0.3333, 0.1173], ["Ga", 0.3333, 0.6667, 0.1173], ["Ga", 0.3333, 0.1667, 0.1173], ["Ga", 0.5, 0.5, 0.1173], ["Ga", 0.6667, 0.8333, 0.1173], ["Ga", 0.5, 0.0, 0.1173], ["Ga", 0.6667, 0.3333, 0.1173], ["Ga", 0.8333, 0.6667, 0.1173], ["Ga", 0.8333, 0.1667, 0.1173], ["N", 0.1667, 0.6667, 0.1318], ["N", 0.3333, 1.0, 0.1318], ["N", 0.1667, 0.1667, 0.1318], ["N", 0.3333, 0.5, 0.1318], ["N", 0.5, 0.8333, 0.1318], ["N", 0.5, 0.3333, 0.1318], ["N", 0.6667, 0.6667, 0.1318], ["N", 0.8333, 1.0, 0.1318], ["N", 0.6667, 0.1667, 0.1318], ["N", 0.8333, 0.5, 0.1318], ["N", 0.0, 0.8333, 0.1318], ["N", 1.0, 0.3333, 0.1318], ["Ga", 0.1667, 0.6667, 0.176], ["Ga", 0.3333, 1.0, 0.176], ["Ga", 0.1667, 0.1667, 0.176], ["Ga", 0.3333, 0.5, 0.176], ["Ga", 0.5, 0.8333, 0.176], ["Ga", 0.5, 0.3333, 0.176], ["Ga", 0.6667, 0.6667, 0.176], ["Ga", 0.8333, 1.0, 0.176], ["Ga", 0.6667, 0.1667, 0.176], ["Ga", 0.8333, 0.5, 0.176], ["Ga", 0.0, 0.8333, 0.176], ["Ga", 1.0, 0.3333, 0.176], ["N", 0.0, 0.5, 0.1904], ["N", 0.1667, 0.8333, 0.1904], ["N", 0.0, 0.0, 0.1904], ["N", 0.1667, 0.3333, 0.1904], ["N", 0.3333, 0.6667, 0.1904], ["N", 0.3333, 0.1667, 0.1904], ["N", 0.5, 0.5, 0.1904], ["N", 0.6667, 0.8333, 0.1904], ["N", 0.5, 0.0, 0.1904], ["N", 0.6667, 0.3333, 0.1904], ["N", 0.8333, 0.6667, 0.1904], ["N", 0.8333, 0.1667, 0.1904], ["Ga", 0.0, 0.5, 0.2346], ["Ga", 0.1667, 0.8333, 0.2346], ["Ga", 0.0, 0.0, 0.2346], ["Ga", 0.1667, 0.3333, 0.2346], ["Ga", 0.3333, 0.6667, 0.2346], ["Ga", 0.3333, 0.1667, 0.2346], ["Ga", 0.5, 0.5, 0.2346], ["Ga", 0.6667, 0.8333, 0.2346], ["Ga", 0.5, 0.0, 0.2346], ["Ga", 0.6667, 0.3333, 0.2346], ["Ga", 0.8333, 0.6667, 0.2346], ["Ga", 0.8333, 0.1667, 0.2346], ["N", 0.1667, 0.6667, 0.2491], ["N", 0.3333, 1.0, 0.2491], ["N", 0.1667, 0.1667, 0.2491], ["N", 0.3333, 0.5, 0.2491], ["N", 0.5, 0.8333, 0.2491], ["N", 0.5, 0.3333, 0.2491], ["N", 0.6667, 0.6667, 0.2491], ["N", 0.8333, 1.0, 0.2491], ["N", 0.6667, 0.1667, 0.2491], ["N", 0.8333, 0.5, 0.2491], ["N", 0.0, 0.8333, 0.2491], ["N", 1.0, 0.3333, 0.2491], ["H", 0.3333, 1.0, 0.2721], ["H", 0.1667, 0.1667, 0.2721], ["H", 0.3333, 0.5, 0.2721], ["H", 0.5, 0.8333, 0.2721], ["H", 0.6667, 0.6667, 0.2721], ["H", 0.6667, 0.1667, 0.2721], ["H", 0.8333, 0.5, 0.2721], ["H", 0.0, 0.8333, 0.2721], ["H", 1.0, 0.3333, 0.2721], ["N", 0.4836, 0.1599, 0.7897], ["N", 0.2405, 0.6605, 0.9004], ["Al", 0.8154, 0.3376, 0.7396], ["O", 0.5187, 0.4804, 0.9595], ["O", 0.6349, 0.513, 0.792], ["Zr", 0.9946, 0.0037, 0.81], ["O", 0.6325, 0.6771, 0.8522], ["Zr", 0.4635, 0.4907, 0.7625], ["O", 0.124, 0.3262, 0.9073], ["N", 0.977, 0.3497, 0.8394], ["N", 0.1466, 0.4737, 0.7872], ["O", 0.8169, 0.4957, 0.7281], ["O", 0.5063, 0.8565, 0.7243], ["O", 0.8253, 0.1591, 0.6744], ["Al", 0.8973, 0.8587, 0.704], ["O", 0.0018, 0.4794, 0.9582], ["O", 0.6485, 0.8525, 0.6736], ["O", 0.1557, 0.6784, 0.84], ["N", 0.3384, 0.0293, 0.7271], ["O", 0.3374, 0.8538, 0.7778], ["Zr", 0.6477, 0.3492, 0.8085], ["O", 0.8125, 0.1792, 0.9574], ["Zr", 0.5178, 0.3225, 0.9323], ["N", 0.1713, 0.3292, 0.676], ["N", 0.2806, 0.9319, 0.8902], ["O", 0.5673, 0.3894, 0.8475], ["Al", 0.2269, 0.1391, 0.8734], ["N", 0.1668, 0.0136, 0.7907], ["Zr", 0.3364, 0.7024, 0.8602], ["Zr", 0.1714, 0.3493, 0.8235], ["N", 0.1029, 0.1665, 0.8498], ["Zr", 0.3228, 0.841, 0.9284], ["O", 0.9797, 0.6898, 0.9001], ["O", 0.1946, 0.7098, 0.727], ["N", 0.6422, 0.3513, 0.6748], ["Al", 0.4752, 0.1776, 0.7484], ["O", 0.4486, 0.9159, 0.8361], ["Zr", 0.5163, 0.6917, 0.7014], ["O", 0.5152, 0.9233, 0.899], ["O", 0.0258, 0.0133, 0.9595], ["O", 0.8252, 0.0308, 0.8418], ["Zr", 0.7276, 0.4065, 0.8772], ["Zr", 0.9041, 0.9549, 0.877], ["O", 0.1494, 0.2017, 0.736], ["O", 0.3278, 0.3226, 0.7981], ["Zr", 0.1669, 0.1806, 0.9351], ["Zr", 0.1856, 0.1705, 0.6948], ["N", 0.9563, 0.8425, 0.8447], ["Zr", 0.4701, 0.0527, 0.8702], ["Al", 0.4806, 0.9817, 0.798], ["O", 0.1967, 0.3507, 0.9606], ["N", 0.8286, 0.6876, 0.9588], ["Zr", 0.7688, 0.6819, 0.823], ["Zr", 0.4844, 0.4973, 0.871], ["Zr", 0.1739, 0.4935, 0.6971], ["Zr", 0.3412, 0.8777, 0.7019], ["O", 0.0121, 0.9984, 0.6774], ["Zr", 0.0503, 0.2905, 0.7545], ["Zr", 0.6556, 0.4985, 0.7032], ["Zr", 0.6688, 0.9972, 0.9335], ["Zr", 0.6585, 0.6653, 0.9355], ["Zr", 0.8121, 0.1601, 0.8141], ["O", 0.6446, 0.0002, 0.7872], ["Zr", 0.9911, 0.6467, 0.7056], ["N", 0.6119, 0.6364, 0.7346], ["O", 0.0117, 0.4319, 0.7285], ["O", 0.5198, 0.5381, 0.675], ["O", 0.3435, 0.2763, 0.8998], ["O", 0.812, 0.8072, 0.9076], ["O", 0.0522, 0.6809, 0.7803], ["N", 0.3189, 0.5277, 0.7318], ["O", 0.1721, 0.8224, 0.6752], ["O", 0.6846, 0.3362, 0.9577], ["Al", 0.3232, 0.1601, 0.807], ["N", 0.7955, 0.9227, 0.7254], ["O", 0.6258, 0.2017, 0.7264], ["O", 0.8352, 0.5267, 0.8347], ["O", 0.8303, 0.0761, 0.9004], ["O", 0.1682, 0.8382, 0.9565], ["O", 0.338, 0.1215, 0.8461], ["O", 0.3342, 0.1831, 0.9572], ["O", 0.4942, 0.989, 0.9562], ["O", 0.0263, 0.5322, 0.6737], ["O", 0.3362, 0.6736, 0.6754], ["O", 0.6745, 0.2201, 0.8415], ["Zr", 0.2861, 0.6504, 0.764], ["O", 0.4508, 0.5851, 0.9097], ["Zr", 0.1672, 0.8784, 0.7612], ["Zr", 0.6751, 0.8355, 0.7638], ["N", 0.9874, 0.1795, 0.793], ["O", 0.3232, 0.6786, 0.9588], ["O", 0.5102, 0.0292, 0.675], ["O", 0.4905, 0.3427, 0.7364], ["N", 0.3231, 0.5179, 0.85], ["Zr", 0.9596, 0.266, 0.8814], ["Al", 0.5148, 0.1842, 0.6904], ["Al", 0.8455, 0.3484, 0.9443], ["O", 0.3541, 0.1732, 0.6741], ["O", 0.4697, 0.6739, 0.7815], ["O", 0.8429, 0.189, 0.74], ["N", 0.6527, 0.8364, 0.9557], ["N", 0.8145, 0.8326, 0.7919], ["N", 0.6417, 0.4924, 0.9036], ["Zr", 0.2601, 0.5238, 0.9283], ["O", 0.8589, 0.3567, 0.9037], ["Zr", 0.0976, 0.7954, 0.8675], ["O", 0.5756, 0.2225, 0.899], ["Zr", 0.7155, 0.0386, 0.7069], ["Zr", 0.0077, 0.5264, 0.8094], ["Zr", 0.9901, 0.8239, 0.9342], ["N", 0.0888, 0.018, 0.9011], ["N", 0.8401, 0.6843, 0.6821], ["O", 0.8171, 0.3556, 0.7834], ["O", 0.0164, 0.8301, 0.7275]]}, "structure_after_r2scan": {"lattice_angstrom": [[9.567, 5.524, 0.0], [-9.567, 5.524, 0.0], [0.0, 0.0, 44.274]], "sites_fractional": [["Ga", 0.9999, 0.5027, 0.6319], ["Ga", 0.1655, 0.8316, 0.6334], ["Ga", 0.9985, 0.9965, 0.6347], ["Ga", 0.1664, 0.3303, 0.634], ["Ga", 0.3323, 0.6668, 0.6319], ["Ga", 0.3391, 0.1689, 0.6318], ["Ga", 0.5007, 0.502, 0.6332], ["Ga", 0.6662, 0.8355, 0.6329], ["Ga", 0.5038, 0.0038, 0.6319], ["Ga", 0.6685, 0.3399, 0.6335], ["Ga", 0.8321, 0.668, 0.6383], ["Ga", 0.8336, 0.168, 0.6341], ["N", 0.1678, 0.6678, 0.618], ["N", 0.3338, 0.9991, 0.6189], ["N", 0.1664, 0.1625, 0.6199], ["N", 0.3325, 0.4995, 0.619], ["N", 0.4986, 0.8349, 0.6187], ["N", 0.4994, 0.337, 0.6179], ["N", 0.6693, 0.6694, 0.6198], ["N", 0.8358, 0.001, 0.6196], ["N", 0.6687, 0.1709, 0.6188], ["N", 0.835, 0.5062, 0.6195], ["N", 0.9981, 0.8313, 0.6203], ["N", 0.0006, 0.3342, 0.6194], ["Ga", 0.1669, 0.667, 0.5746], ["Ga", 0.3331, 0.9995, 0.5749], ["Ga", 0.1662, 0.1658, 0.5753], ["Ga", 0.3334, 0.4996, 0.5751], ["Ga", 0.4999, 0.8336, 0.5747], ["Ga", 0.5002, 0.3342, 0.5746], ["Ga", 0.6681, 0.667, 0.5757], ["Ga", 0.8341, 0.0003, 0.5754], ["Ga", 0.6674, 0.1678, 0.575], ["Ga", 0.8333, 0.5017, 0.5755], ["Ga", 0.9987, 0.8323, 0.5759], ["Ga", 1.0, 0.3333, 0.5753], ["N", 0.0, 0.5, 0.5606], ["N", 0.1667, 0.8333, 0.5606], ["N", 0.0, 0.0, 0.5606], ["N", 0.1667, 0.3333, 0.5606], ["N", 0.3333, 0.6667, 0.5606], ["N", 0.3333, 0.1667, 0.5606], ["N", 0.5, 0.5, 0.5606], ["N", 0.6667, 0.8333, 0.5606], ["N", 0.5, 0.0, 0.5606], ["N", 0.6667, 0.3333, 0.5606], ["N", 0.8333, 0.6667, 0.5606], ["N", 0.8333, 0.1667, 0.5606], ["Ga", 0.0, 0.5, 0.5164], ["Ga", 0.1667, 0.8333, 0.5164], ["Ga", 0.0, 0.0, 0.5164], ["Ga", 0.1667, 0.3333, 0.5164], ["Ga", 0.3333, 0.6667, 0.5164], ["Ga", 0.3333, 0.1667, 0.5164], ["Ga", 0.5, 0.5, 0.5164], ["Ga", 0.6667, 0.8333, 0.5164], ["Ga", 0.5, 0.0, 0.5164], ["Ga", 0.6667, 0.3333, 0.5164], ["Ga", 0.8333, 0.6667, 0.5164], ["Ga", 0.8333, 0.1667, 0.5164], ["N", 0.1667, 0.6667, 0.5019], ["N", 0.3333, 1.0, 0.5019], ["N", 0.1667, 0.1667, 0.5019], ["N", 0.3333, 0.5, 0.5019], ["N", 0.5, 0.8333, 0.5019], ["N", 0.5, 0.3333, 0.5019], ["N", 0.6667, 0.6667, 0.5019], ["N", 0.8333, 1.0, 0.5019], ["N", 0.6667, 0.1667, 0.5019], ["N", 0.8333, 0.5, 0.5019], ["N", 0.0, 0.8333, 0.5019], ["N", 1.0, 0.3333, 0.5019], ["Ga", 0.1667, 0.6667, 0.4577], ["Ga", 0.3333, 1.0, 0.4577], ["Ga", 0.1667, 0.1667, 0.4577], ["Ga", 0.3333, 0.5, 0.4577], ["Ga", 0.5, 0.8333, 0.4577], ["Ga", 0.5, 0.3333, 0.4577], ["Ga", 0.6667, 0.6667, 0.4577], ["Ga", 0.8333, 1.0, 0.4577], ["Ga", 0.6667, 0.1667, 0.4577], ["Ga", 0.8333, 0.5, 0.4577], ["Ga", 0.0, 0.8333, 0.4577], ["Ga", 1.0, 0.3333, 0.4577], ["N", 0.0, 0.5, 0.4433], ["N", 0.1667, 0.8333, 0.4433], ["N", 0.0, 0.0, 0.4433], ["N", 0.1667, 0.3333, 0.4433], ["N", 0.3333, 0.6667, 0.4433], ["N", 0.3333, 0.1667, 0.4433], ["N", 0.5, 0.5, 0.4433], ["N", 0.6667, 0.8333, 0.4433], ["N", 0.5, 0.0, 0.4433], ["N", 0.6667, 0.3333, 0.4433], ["N", 0.8333, 0.6667, 0.4433], ["N", 0.8333, 0.1667, 0.4433], ["Ga", 0.0, 0.5, 0.3991], ["Ga", 0.1667, 0.8333, 0.3991], ["Ga", 0.0, 0.0, 0.3991], ["Ga", 0.1667, 0.3333, 0.3991], ["Ga", 0.3333, 0.6667, 0.3991], ["Ga", 0.3333, 0.1667, 0.3991], ["Ga", 0.5, 0.5, 0.3991], ["Ga", 0.6667, 0.8333, 0.3991], ["Ga", 0.5, 0.0, 0.3991], ["Ga", 0.6667, 0.3333, 0.3991], ["Ga", 0.8333, 0.6667, 0.3991], ["Ga", 0.8333, 0.1667, 0.3991], ["N", 0.1667, 0.6667, 0.3846], ["N", 0.3333, 1.0, 0.3846], ["N", 0.1667, 0.1667, 0.3846], ["N", 0.3333, 0.5, 0.3846], ["N", 0.5, 0.8333, 0.3846], ["N", 0.5, 0.3333, 0.3846], ["N", 0.6667, 0.6667, 0.3846], ["N", 0.8333, 1.0, 0.3846], ["N", 0.6667, 0.1667, 0.3846], ["N", 0.8333, 0.5, 0.3846], ["N", 0.0, 0.8333, 0.3846], ["N", 1.0, 0.3333, 0.3846], ["H", 0.3333, 1.0, 0.3616], ["H", 0.1667, 0.1667, 0.3616], ["H", 0.3333, 0.5, 0.3616], ["H", 0.5, 0.8333, 0.3616], ["H", 0.6667, 0.6667, 0.3616], ["H", 0.6667, 0.1667, 0.3616], ["H", 0.8333, 0.5, 0.3616], ["H", 0.0, 0.8333, 0.3616], ["H", 1.0, 0.3333, 0.3616], ["Ga", 0.0021, 0.4993, 0.9991], ["Ga", 0.1653, 0.8315, 0.9994], ["Ga", 0.9994, 0.9987, 0.0014], ["Ga", 0.1692, 0.3352, 0.002], ["Ga", 0.3341, 0.6687, 0.0006], ["Ga", 0.3312, 0.1651, 0.0002], ["Ga", 0.5011, 0.496, 0.0012], ["Ga", 0.6631, 0.83, 0.9986], ["Ga", 0.4982, 0.9976, 0.9993], ["Ga", 0.6686, 0.3329, 0.0008], ["Ga", 0.8315, 0.6651, 0.0002], ["Ga", 0.8327, 0.1663, 0.0005], ["N", 0.1656, 0.6662, 0.0143], ["N", 0.3321, 0.9988, 0.0135], ["N", 0.1672, 0.1664, 0.0152], ["N", 0.3369, 0.5027, 0.0148], ["N", 0.4993, 0.8339, 0.0148], ["N", 0.4998, 0.3283, 0.0148], ["N", 0.6645, 0.6656, 0.0151], ["N", 0.8317, 0.9987, 0.0138], ["N", 0.6645, 0.1641, 0.0145], ["N", 0.8346, 0.499, 0.0145], ["N", 0.0012, 0.8328, 0.0148], ["N", 0.9999, 0.3313, 0.0148], ["Ga", 0.1662, 0.6666, 0.0584], ["Ga", 0.3333, 0.9997, 0.0581], ["Ga", 0.1669, 0.1666, 0.059], ["Ga", 0.3344, 0.5011, 0.0588], ["Ga", 0.5003, 0.8336, 0.0585], ["Ga", 0.5001, 0.3326, 0.0588], ["Ga", 0.6666, 0.6671, 0.0586], ["Ga", 0.8327, 0.9996, 0.0583], ["Ga", 0.666, 0.166, 0.0585], ["Ga", 0.8339, 0.5002, 0.0584], ["Ga", 0.0003, 0.833, 0.0586], ["Ga", 0.9997, 0.3332, 0.0587], ["N", 0.0, 0.5, 0.0731], ["N", 0.1667, 0.8333, 0.0731], ["N", 0.0, 0.0, 0.0731], ["N", 0.1667, 0.3333, 0.0731], ["N", 0.3333, 0.6667, 0.0731], ["N", 0.3333, 0.1667, 0.0731], ["N", 0.5, 0.5, 0.0731], ["N", 0.6667, 0.8333, 0.0731], ["N", 0.5, 0.0, 0.0731], ["N", 0.6667, 0.3333, 0.0731], ["N", 0.8333, 0.6667, 0.0731], ["N", 0.8333, 0.1667, 0.0731], ["Ga", 0.0, 0.5, 0.1173], ["Ga", 0.1667, 0.8333, 0.1173], ["Ga", 0.0, 0.0, 0.1173], ["Ga", 0.1667, 0.3333, 0.1173], ["Ga", 0.3333, 0.6667, 0.1173], ["Ga", 0.3333, 0.1667, 0.1173], ["Ga", 0.5, 0.5, 0.1173], ["Ga", 0.6667, 0.8333, 0.1173], ["Ga", 0.5, 0.0, 0.1173], ["Ga", 0.6667, 0.3333, 0.1173], ["Ga", 0.8333, 0.6667, 0.1173], ["Ga", 0.8333, 0.1667, 0.1173], ["N", 0.1667, 0.6667, 0.1318], ["N", 0.3333, 1.0, 0.1318], ["N", 0.1667, 0.1667, 0.1318], ["N", 0.3333, 0.5, 0.1318], ["N", 0.5, 0.8333, 0.1318], ["N", 0.5, 0.3333, 0.1318], ["N", 0.6667, 0.6667, 0.1318], ["N", 0.8333, 1.0, 0.1318], ["N", 0.6667, 0.1667, 0.1318], ["N", 0.8333, 0.5, 0.1318], ["N", 0.0, 0.8333, 0.1318], ["N", 1.0, 0.3333, 0.1318], ["Ga", 0.1667, 0.6667, 0.176], ["Ga", 0.3333, 1.0, 0.176], ["Ga", 0.1667, 0.1667, 0.176], ["Ga", 0.3333, 0.5, 0.176], ["Ga", 0.5, 0.8333, 0.176], ["Ga", 0.5, 0.3333, 0.176], ["Ga", 0.6667, 0.6667, 0.176], ["Ga", 0.8333, 1.0, 0.176], ["Ga", 0.6667, 0.1667, 0.176], ["Ga", 0.8333, 0.5, 0.176], ["Ga", 0.0, 0.8333, 0.176], ["Ga", 1.0, 0.3333, 0.176], ["N", 0.0, 0.5, 0.1904], ["N", 0.1667, 0.8333, 0.1904], ["N", 0.0, 0.0, 0.1904], ["N", 0.1667, 0.3333, 0.1904], ["N", 0.3333, 0.6667, 0.1904], ["N", 0.3333, 0.1667, 0.1904], ["N", 0.5, 0.5, 0.1904], ["N", 0.6667, 0.8333, 0.1904], ["N", 0.5, 0.0, 0.1904], ["N", 0.6667, 0.3333, 0.1904], ["N", 0.8333, 0.6667, 0.1904], ["N", 0.8333, 0.1667, 0.1904], ["Ga", 0.0, 0.5, 0.2346], ["Ga", 0.1667, 0.8333, 0.2346], ["Ga", 0.0, 0.0, 0.2346], ["Ga", 0.1667, 0.3333, 0.2346], ["Ga", 0.3333, 0.6667, 0.2346], ["Ga", 0.3333, 0.1667, 0.2346], ["Ga", 0.5, 0.5, 0.2346], ["Ga", 0.6667, 0.8333, 0.2346], ["Ga", 0.5, 0.0, 0.2346], ["Ga", 0.6667, 0.3333, 0.2346], ["Ga", 0.8333, 0.6667, 0.2346], ["Ga", 0.8333, 0.1667, 0.2346], ["N", 0.1667, 0.6667, 0.2491], ["N", 0.3333, 1.0, 0.2491], ["N", 0.1667, 0.1667, 0.2491], ["N", 0.3333, 0.5, 0.2491], ["N", 0.5, 0.8333, 0.2491], ["N", 0.5, 0.3333, 0.2491], ["N", 0.6667, 0.6667, 0.2491], ["N", 0.8333, 1.0, 0.2491], ["N", 0.6667, 0.1667, 0.2491], ["N", 0.8333, 0.5, 0.2491], ["N", 0.0, 0.8333, 0.2491], ["N", 1.0, 0.3333, 0.2491], ["H", 0.3333, 1.0, 0.2721], ["H", 0.1667, 0.1667, 0.2721], ["H", 0.3333, 0.5, 0.2721], ["H", 0.5, 0.8333, 0.2721], ["H", 0.6667, 0.6667, 0.2721], ["H", 0.6667, 0.1667, 0.2721], ["H", 0.8333, 0.5, 0.2721], ["H", 0.0, 0.8333, 0.2721], ["H", 1.0, 0.3333, 0.2721], ["N", 0.4685, 0.1431, 0.7894], ["N", 0.2393, 0.6532, 0.9002], ["Al", 0.8024, 0.3262, 0.7399], ["O", 0.5192, 0.4738, 0.9601], ["O", 0.6153, 0.4966, 0.7919], ["Zr", 0.975, 0.9832, 0.8095], ["O", 0.6101, 0.665, 0.8526], ["Zr", 0.4419, 0.4752, 0.7622], ["O", 0.1135, 0.3169, 0.908], ["N", 0.9619, 0.3344, 0.8388], ["N", 0.1312, 0.4497, 0.7874], ["O", 0.8048, 0.4856, 0.7292], ["O", 0.5001, 0.8498, 0.7232], ["O", 0.8191, 0.1493, 0.6748], ["Al", 0.8921, 0.849, 0.7046], ["O", 0.9959, 0.4716, 0.9583], ["O", 0.6421, 0.8416, 0.6737], ["O", 0.1375, 0.663, 0.8403], ["N", 0.3149, 0.0129, 0.7286], ["O", 0.3282, 0.8402, 0.7769], ["Zr", 0.6308, 0.3347, 0.808], ["O", 0.8086, 0.173, 0.9581], ["Zr", 0.5124, 0.3138, 0.9323], ["N", 0.168, 0.3161, 0.6766], ["N", 0.2754, 0.9205, 0.8902], ["O", 0.5582, 0.3836, 0.8475], ["Al", 0.2172, 0.1316, 0.8732], ["N", 0.1493, 0.9892, 0.7928], ["Zr", 0.3191, 0.6853, 0.8587], ["Zr", 0.1601, 0.3328, 0.8234], ["N", 0.0844, 0.1517, 0.851], ["Zr", 0.3203, 0.8348, 0.928], ["O", 0.9805, 0.6866, 0.8999], ["O", 0.1871, 0.6996, 0.7254], ["N", 0.6473, 0.3523, 0.6745], ["Al", 0.4576, 0.1652, 0.7477], ["O", 0.4359, 0.9009, 0.8358], ["Zr", 0.5031, 0.6802, 0.7009], ["O", 0.5132, 0.9227, 0.9001], ["O", 0.0221, 0.0084, 0.9596], ["O", 0.809, 0.0177, 0.8424], ["Zr", 0.7178, 0.3936, 0.8766], ["Zr", 0.8969, 0.9471, 0.8767], ["O", 0.1382, 0.1865, 0.7369], ["O", 0.3118, 0.302, 0.7985], ["Zr", 0.1608, 0.174, 0.9347], ["Zr", 0.1866, 0.1603, 0.6965], ["N", 0.9345, 0.8248, 0.845], ["Zr", 0.4631, 0.0414, 0.8699], ["Al", 0.4679, 0.9662, 0.7976], ["O", 0.1935, 0.3431, 0.9609], ["N", 0.8256, 0.6814, 0.9588], ["Zr", 0.7452, 0.6623, 0.8242], ["Zr", 0.4709, 0.4836, 0.8719], ["Zr", 0.1625, 0.4789, 0.6966], ["Zr", 0.3328, 0.8736, 0.7021], ["O", 0.0116, 0.9909, 0.6784], ["Zr", 0.035, 0.2734, 0.7545], ["Zr", 0.6478, 0.4925, 0.7035], ["Zr", 0.6654, 0.9909, 0.934], ["Zr", 0.6557, 0.6579, 0.9352], ["Zr", 0.7958, 0.1431, 0.8138], ["O", 0.6311, 0.984, 0.7872], ["Zr", 0.981, 0.6304, 0.7067], ["N", 0.5942, 0.6228, 0.7347], ["O", 0.9996, 0.4213, 0.7286], ["O", 0.5132, 0.53, 0.6748], ["O", 0.3335, 0.2675, 0.8997], ["O", 0.8074, 0.7991, 0.9077], ["O", 0.0612, 0.6574, 0.7782], ["N", 0.3011, 0.5122, 0.7318], ["O", 0.1682, 0.8178, 0.6748], ["O", 0.6798, 0.3284, 0.9578], ["Al", 0.3081, 0.1401, 0.807], ["N", 0.7878, 0.91, 0.7261], ["O", 0.6101, 0.1931, 0.726], ["O", 0.821, 0.5117, 0.8337], ["O", 0.8257, 0.0673, 0.9012], ["O", 0.1653, 0.8339, 0.9565], ["O", 0.3257, 0.1095, 0.8464], ["O", 0.3289, 0.1779, 0.9573], ["O", 0.4911, 0.9834, 0.957], ["O", 0.0172, 0.5224, 0.6736], ["O", 0.3261, 0.6589, 0.6749], ["O", 0.6579, 0.2064, 0.8412], ["Zr", 0.2604, 0.6323, 0.7643], ["O", 0.4443, 0.5714, 0.9112], ["Zr", 0.1573, 0.8642, 0.7614], ["Zr", 0.66, 0.8193, 0.7637], ["N", 0.9695, 0.1589, 0.7927], ["O", 0.3172, 0.6708, 0.9589], ["O", 0.5059, 0.0234, 0.6752], ["O", 0.4699, 0.328, 0.7356], ["N", 0.304, 0.4967, 0.8511], ["Zr", 0.9516, 0.2546, 0.881], ["Al", 0.5226, 0.1849, 0.6889], ["Al", 0.8401, 0.3407, 0.9439], ["O", 0.3566, 0.1671, 0.6745], ["O", 0.4493, 0.6574, 0.7811], ["O", 0.8272, 0.1766, 0.74], ["N", 0.648, 0.8282, 0.956], ["N", 0.7952, 0.8111, 0.7922], ["N", 0.6352, 0.4819, 0.9035], ["Zr", 0.2532, 0.5154, 0.9282], ["O", 0.8493, 0.3448, 0.9035], ["Zr", 0.0896, 0.7926, 0.8668], ["O", 0.5659, 0.2127, 0.8989], ["Zr", 0.708, 0.0242, 0.7068], ["Zr", 0.9917, 0.5059, 0.81], ["Zr", 0.9878, 0.8186, 0.9339], ["N", 0.0839, 0.0056, 0.9008], ["N", 0.8334, 0.6755, 0.6826], ["O", 0.801, 0.3414, 0.7833], ["O", 0.0028, 0.8117, 0.7288]]}, "definitions": "The barrier for holes is the channel's valence edge less the insulator's, and that for electrons is the insulator's conduction edge less the channel's. By our own rule, the glass's valence edge passes over one filled level for every 20 anions, which in oxides usually puts it 0.2 to 0.7 eV under the highest, and with nitrogen can put it further. Its conduction edge passes over up to as many empty levels that are spread over fewer than ten atoms.", "run_times": ["r²SCAN and HSE06 on the channel's crystal (4 atoms): 11 s on 16 vCPUs (Intel Xeon).", "melt, quench and vibrations of the glass with PET-MAD, 6 runs (106 atoms): 1,608 to 2,401 s each on 4 vCPUs (AMD EPYC).", "r²SCAN relaxation of the glass in the DFT code, 6 runs (106 atoms): 167 to 1,464 s each on 16 vCPUs (Intel Xeon).", "levels of the glass in the DFT code, once with HSE06 and twice with dielectric-dependent PBE0, 6 runs (106 atoms): 333 to 1,215 s each on 16 vCPUs (Intel Xeon).", "melt and quench of the insulator on the channel with PET-MAD, 10 runs (282 atoms): 1,155 to 1,513 s each on 16 vCPUs (AMD EPYC).", "r²SCAN relaxation of the stack in the DFT code, 10 runs (372 atoms): 300 to 682 s each on 16 vCPUs (Intel Xeon)."]}